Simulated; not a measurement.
{"subject": "A step of wet etching: the Si–O bond of SiF₃–OAl(OH)₂(H₂O), attacked in water by OH⁻, with 3 further water molecules", "context": "The cluster is a free molecule that stands for one site of a silicate of Al, with no lattice to hold it. A metal starts with at most four neighbours here, fewer than it has in many solids, and so may react far more easily than its film. Its levels include its uptake of water, which is taken to be fast, so they aren't like for like with a nonmetal's. It can take up only the case's own few waters, which it shares with any second metal, so it may still have too few. The etchant is met in TMAH, KOH and ammonia baths. Clusters and etchants are crossed systematically, so this needn't be a workable etch, and one step's rate isn't a film's etch rate.", "cluster_smiles": "[OH][Al]([OH])(<-[OH2])[O:2][Si:1](F)(F)F", "etchant_smiles": "[OH-:3]", "numbered_atoms": "1 is the centre, 2 leaves it, and 3 or an atom like it attacks. Protons on N, O, S and halogens are free to move, so the names are of the starting forms.", "total_charge": -1, "method": {"search": "A learned potential (OrbMol-v2), with a correction for the solvent that we fitted to DFT, searched at random for the complexes, intermediates and saddles, with protons passing directly or by way of the other molecules. It kept only paths on which the named etchant breaks the named bond, though a water may bind the centre too, and which leave the cluster's other bonds whole. So an attack by another of the molecules, on another bond or on a capping group may be faster. It also left out structures with a further bridge to a metal, which can be much lower. Most of that search ran on a quicker network that we taught to copy the potential, which then refined the lowest. A second search tried more of the waters on each metal, and other ways of sharing them and their protons, at the minima and saddles of the likelier paths, and a third did so again at those that then seemed to decide the barrier. DFT converged those that seemed clearly lower, and ωB97M-V chose among them. B3LYP-D4 binds each of a metal's ligands about 10 kJ/mol more weakly than ωB97M-V. That, and its liking for H₃O⁺, were then allowed for in choosing those forms, the paths and the side wells. All structures are closed shells, so no path by way of radicals, or of the solid's own electrons and holes, was searched.", "structures_and_vibrations": "B3LYP-D4 in PySCF, in a C-PCM continuum of water with SMD's radii (but at least 2 Å for metals), then converged the lowest candidates, followed each saddle downhill to both its ends by relaxations in short steps, and gave the vibrations, by differences of its forces. Its basis is def2-SVP on H to F, and def2-TZVP on heavier atoms without the main groups' f functions, with diffuse functions on N, chalcogens and halogens. Every structure, vibration and energy here is from DFT or beyond. ", "energies": "Final energies are single points by PySCF, in the def2-TZVPD basis with density fitting, in SMD's continuum of water at 25 °C, with SMD18's radii for Br and I and at least 2 Å for each metal. Elements past Kr have def2's scalar-relativistic core potentials, and there is no other relativity, no spin–orbit coupling and no counterpoise correction. The second continuum is C-PCM, with 1.2 times the van der Waals radii (1.32 Å for H, and at least 2.4 Å for metals) and no surface tensions. The values in a vacuum are on the same structures. There most ions with two or more negative charges don't bind their last electrons, which only the basis holds in. CCSD(T) is a composite estimate of its basis limit in a vacuum, with ωB97M-V's solvation energy added: Hartree–Fock in quadruple zeta, MP2's correlation extrapolated from triple and quadruple zeta (both by PySCF), and Psi4's DLPNO-CCSD(T) less its local MP2 in triple zeta, with its normal cut-offs, but for a tight one on pairs and looser ones on triples. The bases are jun-cc-pV(n+d)Z for H, B to F and Al to Cl, cc-pwCVnZ for the d block, and aug-cc-pwCVnZ less its highest diffuse shell for the heavier p block, with core potentials from Cu on. The d block's outer cores and the heavier p block's d shells are correlated, and other cores are frozen. On 14 small reactions of ours, the local approximation was 0.014 eV (0.6% of their mean size) from canonical CCSD(T) on average, and at most 0.04 eV (3%), and bound every complex a little too weakly.", "charges_and_bond_orders": "Charges, Wiberg's bond orders (both in intrinsic atomic orbitals) and frontier levels are ωB97M-V's in SMD. Atoms are numbered by their lines in that point's own structure, and angles are in degrees.", "free_energies": "A free energy adds to each method's energy the zero-point and thermal terms of a rigid rotor and harmonic oscillator, with Grimme's free-rotor entropy for soft modes, at 1 mol/L. Each state is the lowest arrangement that was found for it, with no symmetry number or entropy of conformers, so values are for one bond. Changes of conformer and of hydrogen bonds, the moves of protons away from an intermediate's centre or within the reactants' and products' complexes, and a metal's uptake of water are all taken to be fast.", "barriers_and_rates": "The barrier is the largest rise in free energy along the path, from the separate reactants, their complex, or any intermediate that is reached before that rise's top. B3LYP-D4, with estimated thermal terms, judges which minima off the path are so reached. But where such a minimum seemed deep enough to raise the barrier, and its way in lay within about 30 kJ/mol of that top, ωB97M-V at 25 °C settles it for all methods. Every method's barrier is along the path that is lowest by ωB97M-V, which needn't be its own lowest. Rates are Eyring's, with no tunnelling or recrossing. The continuum is that of pure water at 25 °C at every temperature, which is a rough stand-in for a hot or concentrated bath, and its own entropy is counted in the energy. Bringing molecules together costs a gas's entropy here, so a barrier from the separate reactants probably grows too fast with temperature, by roughly 15 kJ/mol in 100 K, and these rates give no reliable activation energy."}, "known_errors": "These calculations missed their check against measurements, in every method. On 31 measured rates of molecules in water, ωB97M-V's barriers are 13 kJ/mol (17%) off on average, which is over a hundredfold in rate. It orders 49 of 53 clearly different pairs of molecules' rates rightly, but its differences are about as far off as the measured ones are large. Against 19 etch rates of Si, Ge and their compounds, each taken as one site's barrier, it's 27 kJ/mol (30%) off, and orders only 16 of 21 clear pairs rightly, so it doesn't predict selectivities. Its 22 activation energies are 30 kJ/mol (51%) too low on average. No molecule tested an oxidation, fluoride's attack on Si, or any bond of Si or Ge but Si–O, and nothing tested HfO₂, ZrO₂, a low-k film or any III–V compound but AlN. For Si–O bonds, ωB97M-V's barriers are 13 kJ/mol (19%) too high on average for four methylsiloxanes with H₃O⁺ and OH⁻, but 30 (30%) too low against six etch rates of silica. Water's own path also runs in such a bath, so a barrier above water's doesn't mean that this etchant slows the step. In our own tests, three new searches in place of the one, with an earlier and less thorough way of following them up, moved 102 barriers by 4 kJ/mol (6%) on average, 13 of them by over 10, and by at most 26. Converging and vibrating the structures again in a triple-zeta basis on every atom moved 21 smaller cases' barriers by 1.2 kJ/mol (1.4%) on average, and by at most 4. The forces leave out the grid's response. Adding it, on a finer grid, moved 34 structures' free energies by 0.3 kJ/mol on average (0.4% of a typical barrier), and by at most 3.", "separate_reactants": {"about": "The zero of every level is the cluster alone at 1 mol/L, and the etchant together with its waters at 1 mol/L, each in the continuum. Its metal has taken up no more water there, so the other levels include any that it then binds.", "cluster": {"centre": "Si6", "centre's_charge": 2.13, "centre's_neighbours": [{"atoms": "Si6–O5", "group": "O(Al), which leaves", "length_ang": 1.558, "bond_order": 0.89, "charge": -1.06, "hydrogen_bonds_accepted": 0}, {"atoms": "Si6–F7", "group": "F", "length_ang": 1.594, "bond_order": 0.65, "charge": -0.57, "hydrogen_bonds_accepted": 0, "angle_from_the_leaving_atom": 113}, {"atoms": "Si6–F8", "group": "F", "length_ang": 1.595, "bond_order": 0.64, "charge": -0.57, "hydrogen_bonds_accepted": 0, "angle_from_the_leaving_atom": 114}, {"atoms": "Si6–F9", "group": "F", "length_ang": 1.594, "bond_order": 0.65, "charge": -0.57, "hydrogen_bonds_accepted": 0, "angle_from_the_leaving_atom": 113}], "highest_filled_eV": -11.06, "lowest_empty_eV": 0.412, "imaginary_modes_counted_as_real_per_cm": ["29i"]}, "etchant_with_its_waters": {"molecules": "OH⁻ + 3 H₂O", "highest_filled_eV": -9.85}}, "mechanism": "associative: the centre takes a new group, and the bond breaks afterwards", "lowest_path_found": [{"point": "the reactants' complex", "molecules": "AlSiH₃O₄F₃⁻ + 4 H₂O", "free_energy_at_25_C_kJ_per_mol": {"ωB97M-V": -73.3, "PBE0-D3(BJ)": -71.7, "r²SCAN-D4": -75.1, "LC-ωPBE-D3(BJ)": -67.7, "ωB97M-V in C-PCM": -88.1}, "energy_without_thermal_terms_by_ωB97M-V_kJ_per_mol": -151.2, "centre": "Si6", "centre's_charge": 2.1, "centre's_neighbours": [{"atoms": "Si6–O5", "group": "O(Al), which leaves", "length_ang": 1.555, "bond_order": 0.91, "charge": -1.05, "hydrogen_bonds_accepted": 0}, {"atoms": "Si6–F7", "group": "F", "length_ang": 1.597, "bond_order": 0.64, "charge": -0.58, "hydrogen_bonds_accepted": 0, "angle_from_the_leaving_atom": 113}, {"atoms": "Si6–F8", "group": "F", "length_ang": 1.596, "bond_order": 0.64, "charge": -0.57, "hydrogen_bonds_accepted": 0, "angle_from_the_leaving_atom": 114}, {"atoms": "Si6–F9", "group": "F", "length_ang": 1.598, "bond_order": 0.63, "charge": -0.57, "hydrogen_bonds_accepted": 0, "angle_from_the_leaving_atom": 115}]}, {"point": "saddle 1", "what": "Between the two ends of its descents, Si6–O13 forms.", "unstable_mode_per_cm": "70i", "that_mode_mostly_changes": ["Si6–O13"], "free_energy_at_25_C_kJ_per_mol": {"ωB97M-V": -60.4, "PBE0-D3(BJ)": -55.9, "r²SCAN-D4": -61.0, "LC-ωPBE-D3(BJ)": -52.1, "ωB97M-V in C-PCM": -81.1}, "energy_without_thermal_terms_by_ωB97M-V_kJ_per_mol": -137.8, "centre": "Si6", "centre's_charge": 2.07, "centre's_neighbours": [{"atoms": "Si6–O5", "group": "O(Al), which leaves", "length_ang": 1.56, "bond_order": 0.89, "charge": -1.06, "hydrogen_bonds_accepted": 0}, {"atoms": "Si6–F7", "group": "F", "length_ang": 1.628, "bond_order": 0.59, "charge": -0.59, "hydrogen_bonds_accepted": 1, "angle_from_the_leaving_atom": 107}, {"atoms": "Si6–F8", "group": "F", "length_ang": 1.598, "bond_order": 0.63, "charge": -0.58, "hydrogen_bonds_accepted": 0, "angle_from_the_leaving_atom": 119}, {"atoms": "Si6–F9", "group": "F", "length_ang": 1.597, "bond_order": 0.64, "charge": -0.58, "hydrogen_bonds_accepted": 0, "angle_from_the_leaving_atom": 118}, {"atoms": "Si6–O13", "group": "OH₂", "length_ang": 2.599, "bond_order": 0.12, "charge": -0.8, "hydrogen_bonds_accepted": 0, "angle_from_the_leaving_atom": 83}]}, {"point": "intermediate 1", "what": "an adduct", "molecules": "AlSiH₅O₅F₃⁻ + 3 H₂O", "free_energy_at_25_C_kJ_per_mol": {"ωB97M-V": -64.9, "PBE0-D3(BJ)": -62.9, "r²SCAN-D4": -69.2, "LC-ωPBE-D3(BJ)": -61.3, "ωB97M-V in C-PCM": -85.4}, "energy_without_thermal_terms_by_ωB97M-V_kJ_per_mol": -151.4, "centre": "Si6", "centre's_charge": 2.02, "centre's_neighbours": [{"atoms": "Si6–O5", "group": "O(Al), which leaves", "length_ang": 1.591, "bond_order": 0.81, "charge": -1.08, "hydrogen_bonds_accepted": 0}, {"atoms": "Si6–F7", "group": "F", "length_ang": 1.695, "bond_order": 0.52, "charge": -0.62, "hydrogen_bonds_accepted": 1, "angle_from_the_leaving_atom": 96}, {"atoms": "Si6–F8", "group": "F", "length_ang": 1.632, "bond_order": 0.59, "charge": -0.6, "hydrogen_bonds_accepted": 0, "angle_from_the_leaving_atom": 121}, {"atoms": "Si6–F9", "group": "F", "length_ang": 1.631, "bond_order": 0.59, "charge": -0.6, "hydrogen_bonds_accepted": 0, "angle_from_the_leaving_atom": 120}, {"atoms": "Si6–O13", "group": "OH₂", "length_ang": 1.907, "bond_order": 0.4, "charge": -0.73, "hydrogen_bonds_accepted": 0, "angle_from_the_leaving_atom": 93}]}, {"point": "saddle 2", "what": "Between the two ends of its descents, H18 moves from O10 to O13 and H20 moves from O13 to O11.", "unstable_mode_per_cm": "645i", "that_mode_mostly_changes": ["O13–H18", "O10–H18"], "free_energy_at_25_C_kJ_per_mol": {"ωB97M-V": -50.0, "PBE0-D3(BJ)": -51.9, "r²SCAN-D4": -62.2, "LC-ωPBE-D3(BJ)": -49.6, "ωB97M-V in C-PCM": -65.7}, "energy_without_thermal_terms_by_ωB97M-V_kJ_per_mol": -127.8, "centre": "Si6", "centre's_charge": 2.0, "centre's_neighbours": [{"atoms": "Si6–O5", "group": "O(Al), which leaves", "length_ang": 1.613, "bond_order": 0.78, "charge": -1.08, "hydrogen_bonds_accepted": 0}, {"atoms": "Si6–F7", "group": "F", "length_ang": 1.648, "bond_order": 0.59, "charge": -0.6, "hydrogen_bonds_accepted": 0, "angle_from_the_leaving_atom": 119}, {"atoms": "Si6–F8", "group": "F", "length_ang": 1.704, "bond_order": 0.5, "charge": -0.65, "hydrogen_bonds_accepted": 0, "angle_from_the_leaving_atom": 97}, {"atoms": "Si6–F9", "group": "F", "length_ang": 1.728, "bond_order": 0.48, "charge": -0.63, "hydrogen_bonds_accepted": 1, "angle_from_the_leaving_atom": 95}, {"atoms": "Si6–O10", "group": "OH₂", "length_ang": 1.727, "bond_order": 0.58, "charge": -0.79, "hydrogen_bonds_accepted": 0, "angle_from_the_leaving_atom": 117}], "other_changing_bonds": [{"atoms": "O10–H18", "length_ang": 1.208, "bond_order": 0.41}, {"atoms": "O11–H20", "length_ang": 1.487, "bond_order": 0.21}, {"atoms": "O13–H18", "length_ang": 1.209, "bond_order": 0.42}, {"atoms": "O13–H20", "length_ang": 1.043, "bond_order": 0.63}]}, {"point": "intermediate 2", "what": "an adduct", "molecules": "AlSiH₅O₅F₃⁻ + 3 H₂O", "free_energy_at_25_C_kJ_per_mol": {"ωB97M-V": -73.8, "PBE0-D3(BJ)": -70.2, "r²SCAN-D4": -77.1, "LC-ωPBE-D3(BJ)": -69.2, "ωB97M-V in C-PCM": -85.0}, "energy_without_thermal_terms_by_ωB97M-V_kJ_per_mol": -169.4, "centre": "Si6", "centre's_charge": 1.98, "centre's_neighbours": [{"atoms": "Si6–O5", "group": "O(Al), which leaves", "length_ang": 1.619, "bond_order": 0.77, "charge": -1.08, "hydrogen_bonds_accepted": 0}, {"atoms": "Si6–F7", "group": "F", "length_ang": 1.763, "bond_order": 0.45, "charge": -0.63, "hydrogen_bonds_accepted": 1, "angle_from_the_leaving_atom": 93}, {"atoms": "Si6–F8", "group": "F", "length_ang": 1.728, "bond_order": 0.47, "charge": -0.63, "hydrogen_bonds_accepted": 1, "angle_from_the_leaving_atom": 94}, {"atoms": "Si6–F9", "group": "F", "length_ang": 1.641, "bond_order": 0.59, "charge": -0.6, "hydrogen_bonds_accepted": 0, "angle_from_the_leaving_atom": 117}, {"atoms": "Si6–O10", "group": "OH", "length_ang": 1.684, "bond_order": 0.67, "charge": -0.89, "hydrogen_bonds_accepted": 1, "angle_from_the_leaving_atom": 123}]}, {"point": "saddle 3", "what": "Between the two ends of its descents, H18 moves from O13 to O5.", "unstable_mode_per_cm": "595i", "that_mode_mostly_changes": ["O13–H18", "O5–H18"], "free_energy_at_25_C_kJ_per_mol": {"ωB97M-V": -61.5, "PBE0-D3(BJ)": -62.1, "r²SCAN-D4": -70.9, "LC-ωPBE-D3(BJ)": -61.2, "ωB97M-V in C-PCM": -75.4}, "energy_without_thermal_terms_by_ωB97M-V_kJ_per_mol": -140.5, "centre": "Si6", "centre's_charge": 2.0, "centre's_neighbours": [{"atoms": "Si6–O5", "group": "OH(Al), which leaves", "length_ang": 1.679, "bond_order": 0.63, "charge": -0.96, "hydrogen_bonds_accepted": 0}, {"atoms": "Si6–F7", "group": "F", "length_ang": 1.692, "bond_order": 0.51, "charge": -0.65, "hydrogen_bonds_accepted": 0, "angle_from_the_leaving_atom": 91}, {"atoms": "Si6–F8", "group": "F", "length_ang": 1.644, "bond_order": 0.59, "charge": -0.61, "hydrogen_bonds_accepted": 0, "angle_from_the_leaving_atom": 117}, {"atoms": "Si6–F9", "group": "F", "length_ang": 1.725, "bond_order": 0.48, "charge": -0.63, "hydrogen_bonds_accepted": 0, "angle_from_the_leaving_atom": 90}, {"atoms": "Si6–O12", "group": "OH", "length_ang": 1.665, "bond_order": 0.72, "charge": -0.92, "hydrogen_bonds_accepted": 0, "angle_from_the_leaving_atom": 123}], "other_changing_bonds": [{"atoms": "O5–H18", "length_ang": 1.195, "bond_order": 0.42}, {"atoms": "O13–H18", "length_ang": 1.227, "bond_order": 0.4}]}, {"point": "intermediate 3", "what": "an adduct", "molecules": "AlSiH₅O₅F₃⁻ + 3 H₂O", "free_energy_at_25_C_kJ_per_mol": {"ωB97M-V": -71.0, "PBE0-D3(BJ)": -65.5, "r²SCAN-D4": -74.1, "LC-ωPBE-D3(BJ)": -66.8, "ωB97M-V in C-PCM": -84.8}, "energy_without_thermal_terms_by_ωB97M-V_kJ_per_mol": -160.3, "centre": "Si6", "centre's_charge": 2.02, "centre's_neighbours": [{"atoms": "Si6–O5", "group": "OH(Al), which leaves", "length_ang": 1.707, "bond_order": 0.58, "charge": -0.88, "hydrogen_bonds_accepted": 0}, {"atoms": "Si6–F7", "group": "F", "length_ang": 1.707, "bond_order": 0.49, "charge": -0.62, "hydrogen_bonds_accepted": 0, "angle_from_the_leaving_atom": 87}, {"atoms": "Si6–F8", "group": "F", "length_ang": 1.68, "bond_order": 0.52, "charge": -0.64, "hydrogen_bonds_accepted": 0, "angle_from_the_leaving_atom": 90}, {"atoms": "Si6–F9", "group": "F", "length_ang": 1.636, "bond_order": 0.6, "charge": -0.6, "hydrogen_bonds_accepted": 0, "angle_from_the_leaving_atom": 119}, {"atoms": "Si6–O11", "group": "OH", "length_ang": 1.661, "bond_order": 0.72, "charge": -0.91, "hydrogen_bonds_accepted": 0, "angle_from_the_leaving_atom": 120}]}, {"point": "held point 1", "what": "No lower saddle was found for this part, in which Si6–O5 breaks. In its place this is the structure relaxed with O5–Si6 held apart, from which DFT falls to the bonded side when it's let go.", "force_left_on_that_bond_eV_per_ang": 0.03, "free_energy_at_25_C_kJ_per_mol": {"ωB97M-V": -38.6, "PBE0-D3(BJ)": -39.7, "r²SCAN-D4": -44.3, "LC-ωPBE-D3(BJ)": -33.5, "ωB97M-V in C-PCM": -56.2}, "energy_without_thermal_terms_by_ωB97M-V_kJ_per_mol": -111.3, "centre": "Si6", "centre's_charge": 2.11, "centre's_neighbours": [{"atoms": "Si6–O5", "group": "OH(Al), which leaves", "length_ang": 3.369, "bond_order": 0, "charge": -0.94, "hydrogen_bonds_accepted": 1}, {"atoms": "Si6–F7", "group": "F", "length_ang": 1.595, "bond_order": 0.64, "charge": -0.58, "hydrogen_bonds_accepted": 0, "angle_from_the_leaving_atom": 172}, {"atoms": "Si6–F8", "group": "F", "length_ang": 1.592, "bond_order": 0.64, "charge": -0.57, "hydrogen_bonds_accepted": 0, "angle_from_the_leaving_atom": 71}, {"atoms": "Si6–F9", "group": "F", "length_ang": 1.593, "bond_order": 0.64, "charge": -0.57, "hydrogen_bonds_accepted": 0, "angle_from_the_leaving_atom": 70}, {"atoms": "Si6–O10", "group": "OH", "length_ang": 1.576, "bond_order": 0.89, "charge": -0.95, "hydrogen_bonds_accepted": 0, "angle_from_the_leaving_atom": 79}]}, {"point": "the products' complex", "molecules": "SiH₂O₂F₃⁻ + AlH₅O₄ + 2 H₂O", "free_energy_at_25_C_kJ_per_mol": {"ωB97M-V": -63.0, "PBE0-D3(BJ)": -60.5, "r²SCAN-D4": -66.0, "LC-ωPBE-D3(BJ)": -60.8, "ωB97M-V in C-PCM": -75.1}, "energy_without_thermal_terms_by_ωB97M-V_kJ_per_mol": -149.2, "centre": "Si6", "centre's_charge": 1.99, "centre's_neighbours": [{"atoms": "Si6–O5", "group": "OH₂(Al), which leaves", "length_ang": 4.174, "bond_order": 0, "charge": -0.76, "hydrogen_bonds_accepted": 0}, {"atoms": "Si6–F7", "group": "F", "length_ang": 1.711, "bond_order": 0.5, "charge": -0.66, "hydrogen_bonds_accepted": 0}, {"atoms": "Si6–F8", "group": "F", "length_ang": 1.701, "bond_order": 0.5, "charge": -0.65, "hydrogen_bonds_accepted": 0}, {"atoms": "Si6–F9", "group": "F", "length_ang": 1.646, "bond_order": 0.58, "charge": -0.61, "hydrogen_bonds_accepted": 0}, {"atoms": "Si6–O10", "group": "OH", "length_ang": 1.684, "bond_order": 0.67, "charge": -0.89, "hydrogen_bonds_accepted": 1}, {"atoms": "Si6–O12", "group": "OH", "length_ang": 1.663, "bond_order": 0.71, "charge": -0.91, "hydrogen_bonds_accepted": 1}]}], "barrier": {"at_25_C_kJ_per_mol": {"ωB97M-V": 35.1, "PBE0-D3(BJ)": 32.1, "r²SCAN-D4": 32.8, "LC-ωPBE-D3(BJ)": 35.8, "ωB97M-V in C-PCM": 31.9}, "range_over_the_methods_kJ_per_mol": 3.9, "that_range_as_percent_of_ωB97M-V's_barrier": 11, "by_ωB97M-V_it_runs": "from intermediate 2 to held point 1", "its_parts_by_ωB97M-V_kJ_per_mol": {"energy_in_a_vacuum": 41.2, "the_continuum": 17.0, "zero_point_energy": -16.1, "thermal_enthalpy": 4.1, "minus_T_times_entropy": -11.0}, "the_same_rise_by_the_structures'_B3LYP-D4_kJ_per_mol": 37.3}, "rates": [{"celsius": 25, "barrier_by_ωB97M-V_kJ_per_mol": 35.1, "log10_of_the_rate_per_second_with_1_mol_per_L_of_etchant": {"ωB97M-V": 6.6, "PBE0-D3(BJ)": 7.2, "r²SCAN-D4": 7.1, "LC-ωPBE-D3(BJ)": 6.5, "ωB97M-V in C-PCM": 7.2}}, {"celsius": 80, "barrier_by_ωB97M-V_kJ_per_mol": 35.4, "log10_of_the_rate_per_second_with_1_mol_per_L_of_etchant": {"ωB97M-V": 7.6, "PBE0-D3(BJ)": 8.0, "r²SCAN-D4": 8.2, "LC-ωPBE-D3(BJ)": 7.7, "ωB97M-V in C-PCM": 8.0}}], "net_reaction": {"about": "That bond's reaction with the neutral reagent, between separate molecules in the continuum with no explicit water, each at 1 mol/L but for water, which is pure. Against eight measured equilibria, ωB97M-V's net reactions are 28 kJ/mol (109%) too favourable for the four in which HF replaces a borate's OH, and 6 (47%) off on average for the rest.", "smiles": "O + [OH][Al]([OH])(<-[OH2])[O][Si](F)(F)F >> O[Si](F)(F)F + [OH][Al]([OH])([OH])<-[OH2]", "free_energy_at_25_C_kJ_per_mol": {"ωB97M-V": 27.1, "PBE0-D3(BJ)": 28.1, "r²SCAN-D4": 27.3, "LC-ωPBE-D3(BJ)": 29.3, "CCSD(T)": 28.9, "ωB97M-V in C-PCM": 28.3}, "energy_without_thermal_terms_by_ωB97M-V_kJ_per_mol": 51.0}, "other_saddles_or_held_points": {"about": "These are the structures' own B3LYP-D4 energies, with no thermal terms, above the reactants' complex. None is on the paths above.", "list": [{"between": ["the reactants' complex", "intermediate 2"], "is_a_saddle": true, "energy_kJ_per_mol": 30.1, "changing_bonds_ang": ["Si–O 1.88", "O–H 1.23", "O–H 1.20"]}, {"between": ["an adduct", "an adduct"], "is_a_saddle": true, "energy_kJ_per_mol": 30.2, "changing_bonds_ang": ["O–H 1.25", "O–H 1.18"]}, {"between": ["intermediate 3", "an adduct"], "is_a_saddle": true, "energy_kJ_per_mol": 32.8, "changing_bonds_ang": ["Si–O 2.99"]}, {"between": ["intermediate 3", "intermediate 1"], "is_a_saddle": true, "energy_kJ_per_mol": 36.8, "changing_bonds_ang": ["O–H 1.58", "O–H 1.58", "O–H 1.02", "O–H 1.23", "O–H 1.02", "O–H 1.19"]}, {"between": ["the products' complex", "an adduct"], "is_a_saddle": true, "energy_kJ_per_mol": 43.3, "changing_bonds_ang": ["O–Si 2.83"]}, {"between": ["the products' complex", "an adduct"], "is_a_saddle": true, "energy_kJ_per_mol": 51.3, "changing_bonds_ang": ["O–Si 2.88"]}]}, "starts_in_the_search": 9780, "doubts": ["Some of these results are doubtful; see the notes after them."], "series": ["SiF₃ bound to a metal through O, in which what changes is the group that leaves", "SiF₃–OAl(OH)₂(H₂O) with each etchant"], "structures_ang": {"the separate cluster": ["O 1.405 0.826 1.718", "Al -0.058 0.468 0.868", "O -1.600 0.454 1.650", "O -0.196 1.809 -0.448", "O 0.146 -1.024 -0.011", "Si 0.246 -2.004 -1.217", "F -0.971 -3.029 -1.301", "F 0.281 -1.276 -2.635", "F 1.555 -2.912 -1.174", "H 1.425 1.574 2.329", "H -1.845 1.190 2.227", "H -0.971 1.849 -1.036", "H 0.582 2.076 -0.970"], "the reactants' complex": ["O -1.433 -0.691 -2.164", "Al -0.985 0.233 -0.738", "O -2.260 1.272 -0.106", "O 0.481 1.211 -0.911", "O -0.536 -0.994 0.448", "Si 0.361 -1.653 1.534", "F 0.209 -3.242 1.570", "F 0.036 -1.186 3.024", "F 1.929 -1.407 1.351", "O 2.611 -0.380 -1.472", "O -1.610 1.902 2.457", "O 1.127 1.872 1.725", "O 0.838 -2.209 -2.729", "H -1.752 -0.210 -2.939", "H -3.174 0.967 -0.195", "H 0.444 2.001 -1.468", "H -1.918 1.661 1.543", "H 1.867 0.244 -1.266", "H -1.816 1.126 3.000", "H 2.857 -0.749 -0.610", "H 0.995 1.680 0.769", "H 0.209 1.897 2.073", "H 0.000 -1.711 -2.581", "H 1.518 -1.635 -2.313"], "saddle 1": ["O -2.200 0.901 -0.044", "Al -0.677 0.753 -0.920", "O 0.360 2.114 -0.477", "O -0.833 0.572 -2.667", "O -0.018 -0.783 -0.383", "Si 1.037 -1.800 0.154", "F 1.568 -2.640 -1.136", "F 2.435 -1.254 0.704", "F 0.513 -3.011 1.054", "O -2.305 -0.410 2.291", "O 0.982 -1.178 -3.731", "O 1.315 1.909 2.028", "O 0.465 -0.706 2.441", "H -2.677 1.741 -0.078", "H 1.072 2.339 -1.092", "H -1.039 1.353 -3.198", "H 0.326 -0.533 -3.363", "H -2.322 0.074 1.419", "H 1.208 -1.746 -2.977", "H -2.760 -1.249 2.121", "H 1.009 2.018 1.085", "H 2.282 1.947 1.985", "H 0.778 0.224 2.346", "H -0.518 -0.635 2.438"], "intermediate 1": ["O -2.221 0.853 -0.091", "Al -0.673 0.821 -0.948", "O 0.257 2.240 -0.426", "O -0.796 0.712 -2.705", "O 0.075 -0.679 -0.486", "Si 0.972 -1.661 0.386", "F 1.530 -2.600 -0.910", "F 2.509 -1.280 0.784", "F 0.303 -2.980 1.074", "O -2.064 -0.441 2.227", "O 0.892 -1.351 -3.476", "O 1.274 1.720 1.989", "O 0.528 -0.794 2.026", "H -2.740 1.668 -0.099", "H 0.945 2.555 -1.028", "H -0.951 1.512 -3.224", "H 0.297 -0.593 -3.261", "H -2.205 0.049 1.364", "H 1.082 -1.753 -2.610", "H -2.591 -1.252 2.154", "H 0.948 1.980 1.078", "H 2.236 1.836 1.963", "H 0.864 0.159 2.061", "H -0.471 -0.722 2.159"], "saddle 2": ["O 2.007 0.979 -1.128", "Al 0.304 1.393 -1.369", "O 0.201 2.411 -2.801", "O 2.414 -1.565 -0.335", "O -0.552 -0.115 -1.542", "Si -1.388 -1.205 -0.696", "F -2.371 -2.255 -1.501", "F -2.758 -0.230 -0.422", "F -0.176 -2.435 -0.772", "O -1.176 -1.204 1.019", "O -0.384 2.225 0.060", "O 1.150 -1.976 2.047", "O -1.360 0.979 2.026", "H 2.644 1.682 -0.946", "H -0.663 2.789 -3.013", "H -0.038 3.103 0.273", "H 2.341 -0.608 -0.599", "H -1.338 -0.137 1.563", "H -0.321 -1.584 1.385", "H -0.974 1.564 1.255", "H 1.745 -1.766 1.281", "H 1.386 -1.341 2.740", "H 1.591 -1.957 -0.686", "H -2.282 1.254 2.160"], "intermediate 2": ["O 0.787 0.437 2.557", "Al 1.290 -0.195 1.000", "O 2.916 -0.808 0.872", "O 1.161 1.231 -0.191", "O 0.152 -1.374 0.463", "Si -1.088 -1.643 -0.542", "F -0.031 -1.940 -1.922", "F -2.287 -1.400 0.678", "F -1.608 -3.193 -0.693", "O -1.841 -0.425 -1.429", "O 1.522 0.193 -2.584", "O -1.332 2.032 -0.183", "O -1.903 0.860 2.273", "H 1.321 1.122 2.981", "H 3.638 -0.277 1.234", "H 0.236 1.651 -0.202", "H 1.353 0.937 -1.136", "H -1.469 -0.316 -2.317", "H 2.443 -0.064 -2.747", "H 1.041 -0.649 -2.424", "H -1.641 1.260 -0.710", "H -1.590 1.779 0.738", "H -2.128 0.034 1.799", "H -0.942 0.747 2.486"], "saddle 3": ["O -0.399 -0.988 2.749", "Al -0.716 -0.431 1.120", "O -0.919 3.189 -0.418", "O -1.771 -1.457 0.138", "O 0.799 -0.130 0.169", "Si 2.198 -1.057 0.123", "F 3.013 0.158 -0.727", "F 2.380 -2.061 -1.166", "F 1.376 -2.333 0.944", "O -1.458 1.168 1.205", "O -1.724 -0.440 -2.366", "O 3.359 -0.995 1.315", "O 0.260 1.228 -1.757", "H -2.586 -0.033 -2.538", "H -0.144 2.059 -1.368", "H -1.804 -0.854 -1.461", "H -1.582 -2.405 0.119", "H 0.602 0.576 -0.774", "H -0.296 3.792 0.016", "H 0.154 -1.779 2.806", "H -1.142 2.494 0.268", "H -0.512 0.685 -2.097", "H -2.303 1.245 1.667", "H 3.214 -1.629 2.032"], "intermediate 3": ["O 1.313 -0.292 2.932", "Al 0.296 0.282 1.638", "O 0.362 2.033 1.512", "O -1.427 -0.062 1.715", "O 0.936 -0.337 0.009", "Si 0.720 -1.913 -0.611", "F 0.287 -2.383 0.972", "F 1.217 -1.387 -2.128", "F 1.978 -2.957 -0.554", "O -2.411 0.231 -0.812", "O -0.749 -2.378 -1.233", "O 1.483 1.554 -1.642", "O -0.885 2.606 -0.876", "H 1.459 -1.246 2.994", "H 1.232 2.453 1.491", "H -0.502 2.509 0.032", "H -1.683 -0.946 2.013", "H 1.204 0.385 -0.670", "H -1.344 -2.786 -0.586", "H 1.487 1.205 -2.547", "H -2.125 0.105 0.131", "H 0.613 2.027 -1.539", "H -1.461 1.812 -0.964", "H -1.999 -0.517 -1.276"], "held point 1": ["O 1.347 2.161 -0.249", "Al 1.279 0.462 -0.720", "O 1.472 -0.628 0.692", "O 2.510 0.186 -1.942", "O -0.367 0.061 -1.205", "Si -0.889 -3.172 -0.416", "F -1.309 -4.694 -0.189", "F -2.142 -2.318 0.066", "F -0.820 -3.007 -1.999", "O 0.459 -2.892 0.350", "O -0.767 3.521 0.678", "O -0.615 -0.121 2.529", "O -2.179 1.102 0.535", "H 2.208 2.550 -0.046", "H 2.336 -0.670 1.125", "H 2.655 -0.726 -2.229", "H 0.896 -1.953 0.494", "H -0.613 0.190 -2.130", "H 0.043 3.064 0.317", "H -1.012 4.170 0.002", "H 0.160 -0.305 1.956", "H -1.247 0.312 1.911", "H -1.822 2.015 0.613", "H -1.584 0.689 -0.144"], "the products' complex": ["O 1.145 -3.572 0.558", "Al 0.197 -2.130 0.837", "O -1.423 -2.321 1.460", "O 0.997 -0.905 1.817", "O 0.009 -1.460 -0.867", "Si -0.112 2.500 0.448", "F 0.824 3.545 -0.530", "F -1.095 1.514 1.426", "F -0.299 3.726 1.530", "O -1.250 2.339 -0.783", "O 1.949 0.131 -1.616", "O 1.197 1.485 0.603", "O -2.163 -0.133 -1.383", "H 1.431 -4.087 1.324", "H -2.011 -2.944 1.013", "H 0.760 -0.893 -1.236", "H 1.887 -1.112 2.135", "H -2.857 -0.371 -0.748", "H -1.020 2.823 -1.590", "H 1.762 0.628 -2.427", "H -1.901 0.795 -1.146", "H 1.055 0.645 1.118", "H -0.858 -0.969 -1.072", "H 1.776 0.763 -0.871"]}, "notes_on_the_results": {"doubts": ["The highest point of the climb is held point 1, and no saddle, so the barrier is only a rough one."]}, "run_times": ["search by a learned potential (OrbMol-v2) plus a model of solvation (24 atoms): 684 s on 32 vCPUs (AMD EPYC).", "convergence of saddles, with the descents to their ends, by B3LYP-D4 in C-PCM water, in PySCF, 12 runs (24 atoms): 421 to 930 s each on 8 vCPUs (AMD EPYC, Intel Xeon).", "relaxation of the lowest candidates by B3LYP-D4 in C-PCM water, in PySCF, 5 runs (24 atoms): 272 to 528 s each on 8 vCPUs (AMD EPYC, Intel Xeon).", "search by a learned potential (OrbMol-v2) plus a model of solvation, 6 runs (11 to 24 atoms): 147 to 1,881 s each on 16 vCPUs (AMD EPYC, Intel Xeon).", "vibrations by B3LYP-D4 in C-PCM water, in PySCF, 11 runs (13 to 24 atoms): 168 to 1,410 s each on 16 vCPUs (AMD EPYC, Intel Xeon).", "def2-TZVPD single points in PySCF, in four functionals in SMD water, and in ωB97M-V also in C-PCM and a vacuum, 21 runs (3 to 24 atoms): 18 to 1,763 s each on 4 vCPUs (AMD EPYC, Intel Xeon).", "relaxed scan of a bond by B3LYP-D4 in C-PCM water, in PySCF (24 atoms): 779 s on 8 vCPUs (AMD EPYC).", "relaxation of the lowest candidates by B3LYP-D4 in C-PCM water, in PySCF, 5 runs (3 to 13 atoms): 16 to 320 s each on 4 vCPUs (AMD EPYC).", "vibrations by B3LYP-D4 in C-PCM water, in PySCF, 4 runs (3 to 11 atoms): 7 to 184 s each on 4 vCPUs (AMD EPYC).", "search by a learned potential (OrbMol-v2) plus a model of solvation, 3 runs (3 to 10 atoms): 10 to 229 s each on 4 vCPUs (AMD EPYC)."]}